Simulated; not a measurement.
{"formula": "Sb2F13", "space_group": "P-1", "property": "electric field gradients and quadrupole couplings", "method": {"name": "r²SCAN+rVV10", "program": "dft", "known_error": "In our tests on 74 crystals, none a known magnet or with a U, 83 quadrupole couplings lay typically 10% from the measured ones, but small ones can be far off, and in four salts with nearly degenerate d orbitals Fe's Mössbauer splittings were mostly 1.6 to 3 times too large."}, "notes": ["The gradients are for atoms at rest. Vzz is the tensor's principal value of largest size. A coupling is the size of eQVzz/h, for the isotope's tabulated quadrupole moment Q (Stone, IAEA, INDC(NDS)-0833, 2021). A site's number counts its element's sites in the structure's order.", "Spin–orbit coupling is left out, which can move the gradients at and beside Sb. In our tests it moved some heavy elements' by next to nothing, and Bi's in Bi₂Se₃ by over half.", "The gradients are those of the magnetic state, whose order, uneven filling of the orbitals or slight distortion can give a site a gradient or an asymmetry that the structure's symmetry forbids. Where it makes a site's atoms differ, the largest is given. An NQR line leaves out the hyperfine field of that order, which would split it.", "The remaining notes are on the crystal's structure and ground state.", "r²SCAN+rVV10 can give a metal moments that are too large, or that the real one lacks, and can choose the wrong order."], "caution": "The crystal's structure or ground state is in some doubt; see the notes after the results.", "values": {"sites": {"Sb": {"Vzz_1e21_V_per_m2": 10.5, "asymmetry": 0.19, "Vzz_axis": "towards a neighbouring F", "isotope": "121Sb", "quadrupole_coupling_size_MHz": 137, "highest_NQR_line_MHz": 40.9}, "F1": {"Vzz_1e21_V_per_m2": 19.3, "asymmetry": 0.02}, "F2": {"Vzz_1e21_V_per_m2": 15.2, "asymmetry": 0.34}, "F3": {"Vzz_1e21_V_per_m2": 14.1, "asymmetry": 0.5}, "F4": {"Vzz_1e21_V_per_m2": 14.0, "asymmetry": 0.58}, "F5": {"Vzz_1e21_V_per_m2": 16.2, "asymmetry": 0.07}, "F6": {"Vzz_1e21_V_per_m2": 59.9, "asymmetry": 0.18}, "F7": {"Vzz_1e21_V_per_m2": 14.2, "asymmetry": 0.55}}}, "structure": {"cell": {"a": 4.911, "b": 6.611, "c": 7.252, "alpha": 69.33, "beta": 83.13, "gamma": 69.59}, "sites": [["Sb", "2i", 0.1522, 0.1239, 0.7236], ["F", "1a", 0, 0, 0], ["F", "2i", 0.1179, 0.8658, 0.6897], ["F", "2i", 0.2403, 0.7107, 0.3467], ["F", "2i", 0.1547, 0.3645, 0.8044], ["F", "2i", 0.2965, 0.2368, 0.473], ["F", "2i", 0.4165, 0.5194, 0.0793], ["F", "2i", 0.5196, 0.9441, 0.8398]], "relaxed_in": "r²SCAN+rVV10", "starting_structure": "a calculated one from the Materials Project"}, "ground_state": {"method": "r²SCAN+rVV10", "program": "dft", "energy_above_hull_meV_per_atom": 50, "magnetic_order": "ferromagnetic"}, "notes_on_the_results": {"notes": ["By Löwdin's projections, Sb's p orbital along the axis of Vzz holds 0.48 electrons, and the two across it 0.48 each on average. These counts move charge from anions to cations, so they compare only between sites with like neighbours, and to about 0.03 electron. In our tests an imbalance of under 0.2 electron followed the gradient poorly.", "At F1, F2, F3, F4, F5, F6 and F7, a coarser mesh of k-points may change the gradient by up to a quarter, or by 0.04 × 10²¹ V/m² where it is small.", "The remaining notes are on the crystal's structure and ground state.", "The crystal's relaxation moved far from the starting structure.", "The crystal's carriers and moments are those of holes in its anions' p bands. A functional without exact exchange spreads such holes too far, and so can a hybrid on the same symmetric structure. A real crystal would probably trap them, on single anions or in bonds between two, and not be a magnetic metal. The crystal's molecules are separate and have unpaired electrons, so the run could miss a gap that needs those to stay on their own molecules, or the molecules to distort or pair up."]}, "run_times": {"this_property": ["r²SCAN+rVV10 single point with electric field gradients, 2 runs (15 atoms, spin-polarised): 48 s (462 k-points) and 3.4 min (1,008 k-points) on 16 vCPUs.", "r²SCAN+rVV10 single point (15 atoms, 462 k-points, spin-polarised): 2.7 min on 16 vCPUs (Intel Xeon).", "Together these used 1.8 vCPU-hours."]}}